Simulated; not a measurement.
{"series": "The ions of OsSₙ, in the gas", "what_changes": "the number of S ligands, n", "about": "These values are gathered from the members' own records, and the series may have further members that aren't given here. A pair of members is compared in the methods that have both. The methods disagree on it if two put it in opposite orders, each by more than any stated margin, and it's otherwise too close to tell if one is within that margin. Signs are counted likewise. A percentage is null where the mean size is within the margin. Agreement between methods doesn't show that they're right.", "quantities": [{"quantity": "the vertical ionisation energy, in eV", "methods_and_checks": ["Single points in PySCF, in a triple-zeta basis with diffuse functions (quadruple zeta for CCSD(T)), on ωB97X-D3(BJ) structures, with a shared spin–orbit shift and, unless the value is vertical, zero-point energy. A member may never have been made. The check that follows covers only the members that are marked as within it. On 24 measured vertical ionisation energies of transition metals' compounds (d⁰ and d¹⁰ halides and oxides, metallocenes and two carbonyls), ωB97M-V is off by a mean of 0.22 eV (2.3%), which passes the limit of 5% that was set beforehand, as do its trends."], "members": [{"member": "OsS", "ωB97M-V": 8.49, "PBE0-D3(BJ)": 8.19, "r²SCAN-D4": 8.05, "B2GP-PLYP-D3(BJ)": 8.35, "CCSD(T)": 8.32}, {"member": "OsS2", "note": "In ωB97M-V, OsS2⁺ at the neutral's structure is a mixture of spins (⟨S²⟩ is 1.01, against 0.75 for a pure doublet), and no energy is corrected for that.", "ωB97M-V": 8.83, "PBE0-D3(BJ)": 8.76, "r²SCAN-D4": 8.65, "B2GP-PLYP-D3(BJ)": 8.86, "CCSD(T)": 8.63}, {"member": "OsS3", "ωB97M-V": 9.66, "PBE0-D3(BJ)": 9.55, "r²SCAN-D4": 9.48, "B2GP-PLYP-D3(BJ)": 9.74, "CCSD(T)": 9.63}], "agreement": {"margin": 0.05, "all methods": {"on_each_member's_sign": {"agree": 3, "disagree": 0}, "on_each_pair's_order": {"agree": 3, "disagree": 0}}, "PBE0-D3(BJ) against ωB97M-V": {"on_each_member's_sign": {"agree": 3, "disagree": 0}, "on_each_pair's_order": {"agree": 3, "disagree": 0}, "mean_difference": -0.16, "mean_absolute_difference_as_percent_of_the_mean_size": 1.8, "mean_absolute_difference_in_changes_between_members_as_percent_of_their_mean_size": 19.7}, "r²SCAN-D4 against ωB97M-V": {"on_each_member's_sign": {"agree": 3, "disagree": 0}, "on_each_pair's_order": {"agree": 3, "disagree": 0}, "mean_difference": -0.267, "mean_absolute_difference_as_percent_of_the_mean_size": 3.0, "mean_absolute_difference_in_changes_between_members_as_percent_of_their_mean_size": 22.2}, "B2GP-PLYP-D3(BJ) against ωB97M-V": {"on_each_member's_sign": {"agree": 3, "disagree": 0}, "on_each_pair's_order": {"agree": 3, "disagree": 0}, "mean_difference": -0.01, "mean_absolute_difference_as_percent_of_the_mean_size": 0.9, "mean_absolute_difference_in_changes_between_members_as_percent_of_their_mean_size": 18.8}, "CCSD(T) against ωB97M-V": {"on_each_member's_sign": {"agree": 3, "disagree": 0}, "on_each_pair's_order": {"agree": 3, "disagree": 0}, "mean_difference": -0.133, "mean_absolute_difference_as_percent_of_the_mean_size": 1.5, "mean_absolute_difference_in_changes_between_members_as_percent_of_their_mean_size": 14.5}}}, {"quantity": "the adiabatic ionisation energy, in eV", "methods_and_checks": ["Single points in PySCF, in a triple-zeta basis with diffuse functions (quadruple zeta for CCSD(T)), on ωB97X-D3(BJ) structures, with a shared spin–orbit shift and, unless the value is vertical, zero-point energy. A member may never have been made. Each ion has the lowest form that any start reached. Other isomers weren't searched for, and may lie lower. The check that follows covers only the members that are marked as within it. On 23 measured adiabatic ionisation energies of transition metals' compounds (small oxides, carbonyls, Cp compounds and three monofluorides), ωB97M-V is off by a mean of 0.22 eV (2.9%), which passes the limit of 5% that was set beforehand, as do its trends."], "members": [{"member": "OsS", "note": "The quartet of OsS⁺ lies too close to its sextet to be sure of its spin.", "ωB97M-V": 8.5, "PBE0-D3(BJ)": 8.2, "r²SCAN-D4": 8.06, "B2GP-PLYP-D3(BJ)": 8.36, "CCSD(T)": 8.32}, {"member": "OsS2", "note": "In the reference determinant of CCSD(T), OsS2⁺ is a mixture of spins (⟨S²⟩ is 0.97, against 0.75 for a pure doublet), which makes CCSD(T) and B2GP-PLYP-D3(BJ) less sure.", "ωB97M-V": 8.71, "PBE0-D3(BJ)": 8.67, "r²SCAN-D4": 8.6, "B2GP-PLYP-D3(BJ)": 8.44, "CCSD(T)": 8.55}, {"member": "OsS3", "note": "In the reference determinant of B2GP-PLYP-D3(BJ), OsS3⁺ is a mixture of spins (⟨S²⟩ is 1.02, against 0.75 for a pure doublet), which makes B2GP-PLYP-D3(BJ) less sure.", "ωB97M-V": 9.44, "PBE0-D3(BJ)": 9.3, "r²SCAN-D4": 9.2, "B2GP-PLYP-D3(BJ)": 9.61, "CCSD(T)": 9.36}], "agreement": {"margin": 0.05, "all methods": {"on_each_member's_sign": {"agree": 3, "disagree": 0}, "on_each_pair's_order": {"agree": 3, "disagree": 0}}, "PBE0-D3(BJ) against ωB97M-V": {"on_each_member's_sign": {"agree": 3, "disagree": 0}, "on_each_pair's_order": {"agree": 3, "disagree": 0}, "mean_difference": -0.16, "mean_absolute_difference_as_percent_of_the_mean_size": 1.8, "mean_absolute_difference_in_changes_between_members_as_percent_of_their_mean_size": 27.7}, "r²SCAN-D4 against ωB97M-V": {"on_each_member's_sign": {"agree": 3, "disagree": 0}, "on_each_pair's_order": {"agree": 3, "disagree": 0}, "mean_difference": -0.263, "mean_absolute_difference_as_percent_of_the_mean_size": 3.0, "mean_absolute_difference_in_changes_between_members_as_percent_of_their_mean_size": 35.1}, "B2GP-PLYP-D3(BJ) against ωB97M-V": {"on_each_member's_sign": {"agree": 3, "disagree": 0}, "on_each_pair's_order": {"agree": 3, "disagree": 0}, "mean_difference": -0.08, "mean_absolute_difference_as_percent_of_the_mean_size": 2.2, "mean_absolute_difference_in_changes_between_members_as_percent_of_their_mean_size": 46.8}, "CCSD(T) against ωB97M-V": {"on_each_member's_sign": {"agree": 3, "disagree": 0}, "on_each_pair's_order": {"agree": 3, "disagree": 0}, "mean_difference": -0.14, "mean_absolute_difference_as_percent_of_the_mean_size": 1.6, "mean_absolute_difference_in_changes_between_members_as_percent_of_their_mean_size": 10.6}}}, {"quantity": "the adiabatic electron affinity, in eV", "methods_and_checks": ["Single points in PySCF, in a triple-zeta basis with diffuse functions (quadruple zeta for CCSD(T)), on ωB97X-D3(BJ) structures, with a shared spin–orbit shift and, unless the value is vertical, zero-point energy. A member may never have been made. Each ion has the lowest form that any start reached. Other isomers weren't searched for, and may lie lower. The check that follows covers only the members that are marked as within it. On 36 measured adiabatic electron affinities of transition metals' compounds (mostly oxides and carbonyls, with only two halides), ωB97M-V is off by a mean of 0.20 eV (9.8%), which passes the limit of 12% that was set beforehand, as do its trends."], "members": [{"member": "OsS", "note": "The spin–orbit shift, which is only rough for a transition metal's ions, is 0.40 eV for this value.", "ωB97M-V": 2.17, "PBE0-D3(BJ)": 2.23, "r²SCAN-D4": 2.53, "B2GP-PLYP-D3(BJ)": 2.19, "CCSD(T)": 2.27}, {"member": "OsS2", "ωB97M-V": 3.03, "PBE0-D3(BJ)": 2.84, "r²SCAN-D4": 2.74, "B2GP-PLYP-D3(BJ)": 2.77, "CCSD(T)": 2.93}, {"member": "OsS3", "ωB97M-V": 2.71, "PBE0-D3(BJ)": 2.72, "r²SCAN-D4": 2.67, "B2GP-PLYP-D3(BJ)": 2.38, "CCSD(T)": 2.56}], "agreement": {"margin": 0.05, "all methods": {"on_each_member's_sign": {"agree": 3, "disagree": 0}, "on_each_pair's_order": {"agree": 3, "disagree": 0}}, "PBE0-D3(BJ) against ωB97M-V": {"on_each_member's_sign": {"agree": 3, "disagree": 0}, "on_each_pair's_order": {"agree": 3, "disagree": 0}, "mean_difference": -0.04, "mean_absolute_difference_as_percent_of_the_mean_size": 3.3, "mean_absolute_difference_in_changes_between_members_as_percent_of_their_mean_size": 29.1}, "r²SCAN-D4 against ωB97M-V": {"on_each_member's_sign": {"agree": 3, "disagree": 0}, "on_each_pair's_order": {"agree": 3, "disagree": 0}, "mean_difference": 0.01, "mean_absolute_difference_as_percent_of_the_mean_size": 8.7, "mean_absolute_difference_in_changes_between_members_as_percent_of_their_mean_size": 75.6}, "B2GP-PLYP-D3(BJ) against ωB97M-V": {"on_each_member's_sign": {"agree": 3, "disagree": 0}, "on_each_pair's_order": {"agree": 3, "disagree": 0}, "mean_difference": -0.19, "mean_absolute_difference_as_percent_of_the_mean_size": 7.7, "mean_absolute_difference_in_changes_between_members_as_percent_of_their_mean_size": 40.7}, "CCSD(T) against ωB97M-V": {"on_each_member's_sign": {"agree": 3, "disagree": 0}, "on_each_pair's_order": {"agree": 3, "disagree": 0}, "mean_difference": -0.05, "mean_absolute_difference_as_percent_of_the_mean_size": 4.4, "mean_absolute_difference_in_changes_between_members_as_percent_of_their_mean_size": 29.1}}}, {"quantity": "the peak of the total cross section for ionisation by electrons, in Å²", "methods_and_checks": ["The binary-encounter-Bethe (BEB) model, on PySCF's Hartree–Fock orbitals with its threshold moved to DFT's ionisation energy, or on G₀W₀'s levels from ωB97X-D3(BJ). Both have core potentials beyond Ne. On 1 measured peak cross section of a transition metal's compound, BEB on Hartree–Fock's levels is off by 0.30 Å² (2.0%), but that is too few to judge."], "members": [{"member": "OsS", "BEB on Hartree–Fock's levels": 9.6, "BEB on G₀W₀'s levels": 10.9}, {"member": "OsS2", "BEB on Hartree–Fock's levels": 12.1, "BEB on G₀W₀'s levels": 13.9}, {"member": "OsS3", "BEB on Hartree–Fock's levels": 15.0, "BEB on G₀W₀'s levels": 17.0}], "agreement": {"BEB on G₀W₀'s levels against BEB on Hartree–Fock's levels": {"on_each_member's_sign": {"agree": 3, "disagree": 0}, "on_each_pair's_order": {"agree": 3, "disagree": 0}, "mean_difference": 1.7, "mean_absolute_difference_as_percent_of_the_mean_size": 13.9, "mean_absolute_difference_in_changes_between_members_as_percent_of_their_mean_size": 13.0}}}, {"quantity": "the mean static electronic polarisability, in Å³", "methods_and_checks": ["ωB97M-V without its VV10 term, in PySCF, with all electrons in x2c-TZVPPall and diffuse functions. The polarisability is the electronic part alone, from the dipole in small static fields. The check that follows covers only the members that are marked as within it. On 16 measured polarisabilities (of hydrides, halides, three metallocenes and OsO4), ωB97M-V is off by a mean of 0.31 Å³ (3.6%), which passes the limit of 6% that was set beforehand, as do its trends."], "members": [{"member": "OsS", "ωB97M-V": 10.4}, {"member": "OsS2", "ωB97M-V": 13.1}, {"member": "OsS3", "ωB97M-V": 15.5}]}]}